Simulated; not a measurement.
{"material": "amorphous SiO₂/largely crystalline HfO₂ with an oxide layer of 75% P and 25% Sr", "family": "dipole layers between amorphous silica and largely crystalline hafnia", "design": {"dopant": "Sr", "codopant": "P", "share": 75}, "added_cations_1e14_per_cm2": {"P": 5.44, "Sr": 1.81}, "method": "Learned potentials made this structure. NEP89 quenched the two films, and PET-MAD relaxed them, and then, with every mass set to 25 u, melted the middle of the stack at 5000 K, held it at 3200 K for 4.5 ps, cooled it to 1400 K in 9 ps and then to 100 K, and relaxed it. r²SCAN at 500 eV (PAW, Γ point, dipole correction) then relaxed it for up to 12 steps, towards 0.12 eV/Å. Atoms tagged 0 stayed where the potentials put them, and those tagged 2 moved as one body. The undoped stacks' and crystalline oxides' values were calculated beforehand in the DFT code, with the same PAW files. A threshold shift is the vacuum step of a blank, which is the same stack with a layer of HfO₂, less this stack's. In trials with P alone, no chain of bonds joined the silica to the hafnia in 3 of 16 cells. The shift of such a cell is that of two separate faces with the oxide between them, and not of a bonded gate stack.", "check_against_measurements": "This method missed its check: for six elements, differences between mean shifts were 0.32 V off, where 0.25 was allowed and predicting no change gives 0.44. That supports a large change's direction, and not its size. The other quantities are unchecked. No measured shift was compared for P. Measured with Sr alone, in other stacks: the most negative of five caps of unknown dose (Kirsch et al., Applied Physics Letters, 2008), whose shifts were 0.25 to 0.6 V in size (Sivasubramani et al., VLSI Symposium 2007).", "limits": "There is no silicon channel, gate metal or fixed charge, and the layer was put at the interface by hand. The potentials have no explicit long-range electrostatics. PET-MAD's energies favour large dipoles more than r²SCAN's do, so it probably exaggerates differences between layers. The slab's free faces can set its gap. The melt's height is fixed by an assumed volume for each oxide, which the added thickness mostly repeats.", "note": "This is one small glass. Its step scatters from glass to glass by 0.6 to 1.2 V, depending on the layer, so only the mean of many is a prediction. A state's shares are as the DFT code divides it among the atoms, and another division would give other shares.", "zero_of_the_shifts": "The blank only adds HfO₂ to HfO₂, which should shift nothing, yet its vacuum step lies 0.26 ± 0.05 V from that of the stack with no layer, for an unknown cause. So the zero of these shifts is unsure by about that much, and those from the blank were mostly more negative than the measured ones.", "threshold_shift_of_all_cells_V": {"mean": -0.526, "standard_error": 0.096, "cells": 126, "mean_from_the_stack_with_no_layer": -0.262}, "r2SCAN": {"vacuum_step_hafnia_less_silica_eV": 0.38, "slab_gap_eV": 3.461, "highest_filled_state_shares": {"Si": 0.0, "O": 0.95, "Hf": 0.05, "P": 0.0, "Sr": 0.0}, "lowest_empty_state_shares": {"Si": 0.25, "O": 0.72, "Hf": 0.0, "P": 0.02, "Sr": 0.01}, "threshold_shift_V": -2.074, "largest_force_left_eV_per_angstrom": 0.068, "dopants": {"P": {"effective_coordination_number": 3.9, "oxygen_bond_angstrom": 1.536, "share_of_its_oxygens_on_Si": 0.33, "share_of_its_oxygens_on_Hf": 0.42}, "Sr": {"effective_coordination_number": 4.81, "oxygen_bond_angstrom": 2.529, "share_of_its_oxygens_on_Si": 0.0, "share_of_its_oxygens_on_Hf": 0.45}}, "Si_O_Si_bridges": 44, "oxygens_on_one_Si": 8, "O_O_bonds": 0}, "structure_from_the_learned_potentials": {"cell_angstrom": [10.5, 10.5, 30.0], "elements": "Si O O O O O Si O O O O O Si Si O Si O O O Si O O O Si O Si Si Si O O Si Si O Si Si Si O O O Si Si O Si O O Si O O O O O Si O Si O O O O Si O Si O Si O O O O O O O O O O O O O O O Hf Hf O O O O O Hf Hf Hf Hf O O O O O O O Hf O Hf Hf O Hf O Hf Hf O O O O O Hf O O O O O O Hf O O O Hf O O Hf Hf O Hf O O Hf O Hf Hf O Hf O O O O O O Hf Hf O O P O O O O O O Sr O O P O Sr O P O O O P P O O P", "tags": "1101111100111111100001001000011101100010000010000010101010100010111001111112221212212121112122112122222122211121121221121211111222122122111222111111111111111111111111111", "positions_angstrom": [[10.101, 2.224, 11.466], [9.885, 8.941, 12.202], [5.498, 1.942, 7.735], [5.346, 0.143, 11.273], [8.224, 4.897, 14.902], [3.693, 7.388, 10.125], [2.431, 6.64, 9.41], [0.855, 6.646, 12.895], [8.62, 5.064, 6.636], [3.021, 6.167, 7.942], [0.79, 2.241, 12.523], [7.386, 4.883, 11.461], [6.129, 9.271, 10.874], [6.001, 4.31, 11.963], [3.312, 6.741, 12.676], [8.557, 6.487, 15.13], [5.557, 8.042, 11.792], [2.45, 4.68, 5.733], [6.457, 4.384, 7.964], [3.416, 8.642, 6.197], [3.221, 0.674, 7.375], [8.393, 5.575, 9.146], [1.993, 8.897, 6.993], [6.089, 3.212, 6.913], [1.444, 5.031, 15.559], [8.752, 9.887, 7.258], [2.376, 6.126, 6.427], [6.188, 8.374, 7.748], [5.011, 3.895, 5.91], [3.837, 1.651, 9.842], [2.066, 5.723, 12.268], [4.607, 1.601, 11.258], [9.232, 0.253, 5.958], [8.738, 5.107, 10.657], [9.912, 7.279, 12.479], [0.744, 7.982, 7.519], [3.233, 3.182, 7.728], [9.786, 8.64, 7.43], [1.133, 7.564, 9.061], [7.53, 5.58, 7.752], [8.826, 3.444, 6.537], [0.48, 1.343, 7.576], [0.002, 1.269, 6.016], [3.533, 9.895, 5.166], [1.956, 5.615, 10.626], [3.462, 3.5, 6.129], [7.404, 2.807, 6.065], [4.726, 8.61, 7.13], [8.807, 0.345, 8.577], [3.287, 2.171, 5.222], [7.71, 9.532, 11.233], [3.953, 1.818, 8.277], [9.534, 3.724, 11.121], [2.821, 0.724, 5.769], [2.331, 4.247, 12.885], [9.991, 2.781, 5.609], [4.946, 5.38, 11.365], [9.069, 2.975, 8.079], [4.436, 6.914, 11.496], [6.768, 6.92, 7.33], [9.789, 1.638, 8.636], [0.836, 6.633, 6.589], [2.248, 2.619, 13.123], [7.237, 9.408, 7.084], [3.459, 1.852, 12.353], [0.07, 1.722, 10.022], [9.483, 6.442, 11.186], [3.229, 7.18, 5.516], [1.272, 0.677, 5.255], [8.871, 7.059, 13.665], [7.272, 7.286, 15.665], [6.124, 8.756, 9.342], [6.549, 1.556, 17.624], [8.768, 5.456, 21.183], [8.848, 1.992, 21.199], [9.976, 5.488, 24.785], [1.919, 5.493, 24.824], [7.487, 3.745, 23.016], [2.126, 1.784, 18.721], [0.771, 0.238, 24.404], [6.069, 2.114, 20.84], [10.013, 3.737, 22.827], [1.92, 8.987, 24.824], [6.095, 3.779, 18.854], [4.721, 5.499, 24.766], [10.16, 0.474, 20.637], [3.351, 8.992, 23.289], [10.02, 3.774, 20.726], [2.403, 6.138, 19.648], [3.711, 0.348, 18.995], [4.722, 1.999, 24.767], [0.779, 2.31, 20.206], [10.013, 7.239, 22.828], [4.762, 7.244, 22.807], [9.24, 8.787, 17.522], [6.495, 10.297, 19.927], [8.604, 5.495, 23.312], [0.688, 5.354, 20.512], [8.604, 1.995, 23.311], [0.771, 7.24, 24.406], [7.489, 7.247, 23.016], [6.012, 0.247, 24.399], [4.721, 8.997, 24.763], [2.648, 9.121, 19.374], [0.773, 3.739, 24.406], [2.233, 0.239, 23.006], [4.761, 3.742, 22.811], [3.472, 3.815, 16.324], [2.389, 5.467, 17.791], [3.397, 5.21, 21.054], [6.014, 3.746, 24.399], [8.605, 3.736, 19.255], [3.616, 7.522, 18.897], [7.161, 5.497, 24.829], [3.524, 2.006, 21.215], [2.236, 3.742, 23.009], [9.976, 8.996, 24.783], [5.049, 2.94, 17.282], [3.539, 9.307, 21.135], [1.923, 1.989, 24.824], [6.44, 6.306, 17.821], [6.014, 7.247, 24.396], [7.97, 7.357, 19.757], [9.262, 9.118, 20.915], [7.864, 9.207, 19.07], [7.3, 5.406, 19.517], [1.288, 3.278, 17.517], [3.352, 1.992, 23.292], [7.164, 1.998, 24.834], [7.485, 0.249, 23.017], [4.768, 3.719, 20.642], [7.161, 8.998, 24.83], [3.352, 5.494, 23.291], [4.774, 0.433, 20.747], [2.233, 7.242, 23.004], [8.603, 8.998, 23.31], [1.314, 7.821, 20.257], [1.117, 10.5, 19.358], [3.721, 3.045, 18.866], [4.76, 0.245, 22.81], [9.981, 1.989, 24.78], [10.012, 0.236, 22.825], [9.922, 7.107, 20.627], [7.417, 2.012, 19.379], [6.07, 5.236, 20.918], [10.108, 6.648, 18.523], [7.009, 3.877, 14.791], [1.161, 8.158, 17.229], [2.206, 0.903, 16.839], [3.011, 10.02, 14.878], [7.481, 2.489, 14.544], [9.844, 6.831, 16.06], [8.879, 0.541, 19.07], [6.699, 0.241, 15.605], [9.135, 0.946, 11.968], [4.468, 1.358, 15.852], [10.246, 7.651, 17.38], [5.688, 2.809, 11.434], [2.635, 7.382, 15.494], [6.537, 8.811, 17.467], [8.692, 9.994, 12.363], [4.883, 7.468, 16.129], [2.323, 1.999, 14.614], [6.179, 4.096, 16.03], [2.083, 4.359, 16.738], [3.01, 0.863, 15.541], [8.087, 9.967, 13.706], [6.08, 4.384, 13.595], [6.19, 7.431, 16.839]]}, "structure_after_r2SCAN": {"cell_angstrom": [10.5, 10.5, 30.0], "elements": "Si O O O O O Si O O O O O Si Si O Si O O O Si O O O Si O Si Si Si O O Si Si O Si Si Si O O O Si Si O Si O O Si O O O O O Si O Si O O O O Si O Si O Si O O O O O O O O O O O O O O O Hf Hf O O O O O Hf Hf Hf Hf O O O O O O O Hf O Hf Hf O Hf O Hf Hf O O O O O Hf O O O O O O Hf O O O Hf O O Hf Hf O Hf O O Hf O Hf Hf O Hf O O O O O O Hf Hf O O P O O O O O O Sr O O P O Sr O P O O O P P O O P", "tags": "1101111100111111100001001000011101100010000010000010101010100010111001111112221212212121112122112122222122211121121221121211111222122122111222111111111111111111111111111", "positions_angstrom": [[10.064, 2.321, 11.424], [9.82, 9.1, 12.214], [5.498, 1.942, 7.735], [5.321, 0.266, 11.262], [7.842, 5.282, 15.002], [3.639, 7.523, 10.076], [2.423, 6.682, 9.404], [0.806, 6.826, 12.817], [8.62, 5.064, 6.636], [3.021, 6.167, 7.942], [0.775, 2.346, 12.427], [7.386, 4.921, 11.481], [6.094, 9.384, 10.858], [5.929, 4.466, 11.895], [3.299, 6.828, 12.615], [8.249, 6.869, 15.071], [5.501, 8.172, 11.768], [2.45, 4.68, 5.733], [6.457, 4.384, 7.964], [3.416, 8.642, 6.197], [3.221, 0.674, 7.375], [8.371, 5.62, 9.139], [1.993, 8.897, 6.993], [6.089, 3.212, 6.913], [0.951, 5.32, 15.381], [8.752, 9.887, 7.258], [2.376, 6.126, 6.427], [6.188, 8.374, 7.748], [5.011, 3.895, 5.91], [3.799, 1.698, 9.841], [2.019, 5.86, 12.267], [4.56, 1.717, 11.267], [9.232, 0.253, 5.958], [8.718, 5.2, 10.664], [9.84, 7.424, 12.452], [0.744, 7.982, 7.519], [3.233, 3.182, 7.728], [9.786, 8.64, 7.43], [1.109, 7.577, 9.05], [7.53, 5.58, 7.752], [8.826, 3.444, 6.537], [0.48, 1.343, 7.576], [0.002, 1.269, 6.016], [3.533, 9.895, 5.166], [1.948, 5.679, 10.616], [3.462, 3.5, 6.129], [7.404, 2.807, 6.065], [4.726, 8.61, 7.13], [8.807, 0.345, 8.577], [3.287, 2.171, 5.222], [7.665, 9.654, 11.227], [3.953, 1.818, 8.277], [9.542, 3.823, 11.049], [2.821, 0.724, 5.769], [2.264, 4.385, 12.881], [9.991, 2.781, 5.609], [4.961, 5.539, 11.169], [9.069, 2.975, 8.079], [4.397, 7.038, 11.438], [6.768, 6.92, 7.33], [9.789, 1.638, 8.636], [0.836, 6.633, 6.589], [2.179, 2.765, 13.098], [7.237, 9.408, 7.084], [3.429, 1.987, 12.378], [0.056, 1.753, 10.012], [9.416, 6.57, 11.158], [3.229, 7.18, 5.516], [1.272, 0.677, 5.255], [8.736, 7.204, 13.575], [6.977, 7.787, 15.451], [6.114, 8.822, 9.329], [6.115, 1.984, 17.578], [8.208, 5.932, 21.103], [8.281, 2.479, 21.122], [9.387, 5.977, 24.708], [1.33, 5.982, 24.747], [6.898, 4.234, 22.939], [1.619, 2.221, 18.7], [0.182, 0.727, 24.328], [5.501, 2.576, 20.751], [9.425, 4.226, 22.75], [1.332, 9.476, 24.747], [5.576, 4.233, 18.761], [4.132, 5.988, 24.689], [9.606, 0.958, 20.572], [2.763, 9.481, 23.212], [9.469, 4.253, 20.669], [1.809, 6.572, 19.517], [3.191, 0.794, 18.944], [4.134, 2.488, 24.69], [0.205, 2.794, 20.101], [9.424, 7.728, 22.751], [4.173, 7.733, 22.73], [8.695, 9.274, 17.416], [5.927, 10.694, 19.889], [8.015, 5.984, 23.235], [0.129, 5.824, 20.428], [8.015, 2.484, 23.235], [0.183, 7.729, 24.329], [6.9, 7.736, 22.939], [5.423, 0.736, 24.322], [4.132, 9.486, 24.686], [2.096, 9.568, 19.292], [0.184, 4.228, 24.33], [1.644, 0.728, 22.929], [4.172, 4.232, 22.734], [3.005, 4.219, 16.243], [1.752, 5.848, 17.644], [2.824, 5.689, 20.92], [5.425, 4.235, 24.322], [8.085, 4.218, 19.175], [2.978, 7.959, 18.64], [6.572, 5.986, 24.752], [2.936, 2.474, 21.11], [1.647, 4.232, 22.932], [9.388, 9.485, 24.707], [4.572, 3.323, 17.227], [2.989, 9.742, 21.049], [1.334, 2.478, 24.747], [6.218, 6.69, 17.579], [5.425, 7.736, 24.319], [7.423, 7.834, 19.696], [8.723, 9.601, 20.815], [7.309, 9.674, 19.007], [6.786, 5.882, 19.436], [0.8, 3.595, 17.356], [2.764, 2.481, 23.215], [6.575, 2.488, 24.757], [6.897, 0.738, 22.94], [4.212, 4.198, 20.556], [6.572, 9.487, 24.753], [2.763, 5.983, 23.215], [4.223, 0.887, 20.689], [1.644, 7.731, 22.928], [8.015, 9.487, 23.233], [0.789, 8.263, 20.198], [0.593, 10.963, 19.342], [3.2, 3.502, 18.775], [4.171, 0.734, 22.734], [9.392, 2.478, 24.703], [9.423, 0.725, 22.748], [9.377, 7.593, 20.581], [6.908, 2.507, 19.34], [5.495, 5.736, 20.786], [9.586, 7.164, 18.476], [6.685, 4.223, 14.792], [0.641, 8.734, 17.266], [1.795, 1.229, 16.834], [2.681, 10.227, 15.002], [7.224, 2.854, 14.574], [9.486, 7.307, 16.024], [8.336, 1.005, 19.008], [6.516, 0.652, 15.609], [9.062, 1.088, 11.938], [4.119, 1.619, 15.912], [9.741, 8.174, 17.346], [5.619, 2.948, 11.4], [2.264, 7.72, 15.805], [6.068, 9.203, 17.312], [8.62, 10.144, 12.371], [4.578, 7.721, 15.912], [2.095, 2.19, 14.583], [5.718, 4.408, 15.924], [1.57, 4.697, 16.594], [2.68, 1.094, 15.607], [7.993, 10.173, 13.701], [5.855, 4.677, 13.505], [5.87, 7.819, 16.63]]}, "run_times": ["melt and quench of 2 cells with the learned potential PET-MAD, 64 runs (169 atoms): 3,320 to 8,867 s each on 4 vCPUs (AMD EPYC).", "r²SCAN relaxation, 127 runs (169 atoms): 142 to 1,340 s each on 16 vCPUs (AMD EPYC, Intel Xeon).", "HSE06 single point, 4 runs (169 atoms): 420 to 1,516 s each on 16 vCPUs (AMD EPYC, Intel Xeon)."]}